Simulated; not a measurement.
{"material": "amorphous Sb₂₆S₃₇Se₃₇", "nominal_atomic_percent": {"S": 37.0, "Sb": 26.0, "Se": 37.0}, "how_its_cells_were_made": "A learned potential (a NEP) cooled 6 melts of about 100 atoms (starting temperature 1200 K) at 0.7 K/ps, under 0.3 GPa, and another, PET-MAD, annealed them. VASP, in r²SCAN+rVV10 without spin, then relaxed each glass's atoms and volume at 0 K. The melts were cooled under a load, which was chosen to bring six trial glasses near their measured densities. So fast a quench leaves more disorder than a real glass has, and the composition may really crystallise or unmix.", "cell": "Number 3 of 6. One cell's values scatter about the glass's.", "atoms_in_the_cell": {"S": 37, "Sb": 26, "Se": 37}, "structure": {"method": "A learned potential's quench, last relaxed in r²SCAN+rVV10 by our DFT code.", "cubic_cell_side_angstrom": 14.148, "positions_angstrom": {"S": [[12.72, 13.96, 6.63], [11.19, 10.13, 3.76], [4.28, 13.01, 11.41], [9.18, 4.77, 13.97], [1.15, 6.8, 5.84], [13.85, 10.21, 12.26], [1.81, 9.97, 9.57], [12.09, 11.34, 12.11], [9.89, 6.93, 7.3], [6.89, 3.46, 7.72], [3.82, 9.09, 12.19], [1.36, 1.31, 2.54], [12.2, 3.96, 12.14], [13.09, 7.93, 8.59], [4.41, 7.13, 3.1], [13.12, 7.06, 2.66], [7.99, 0.81, 9.5], [0.75, 4.94, 9.8], [6.85, 6.88, 12.34], [5.61, 4.43, 0.6], [2.29, 12.78, 11.82], [6.82, 9.68, 0.23], [3.66, 10.57, 9.05], [9.1, 5.48, 10.49], [3.47, 9.42, 5.64], [12.94, 11.35, 8.24], [1.05, 5.72, 13.68], [5.44, 11.19, 0.13], [5.04, 6.4, 6.59], [9.78, 13.24, 2.56], [1.94, 7.15, 0.68], [1.64, 12.21, 6.43], [3.87, 0.13, 4.6], [4.44, 0.58, 10.32], [13.46, 4.08, 4.21], [5.01, 3.76, 8.43], [9.49, 3.46, 5.69]], "Sb": [[0.13, 12.61, 4.47], [8.88, 3.01, 1.53], [6.14, 5.54, 10.27], [2.82, 5.28, 6.94], [5.49, 0.77, 6.36], [9.05, 3.34, 11.94], [7.53, 5.07, 5.87], [0.31, 3.14, 11.67], [0.81, 2.23, 4.8], [7.55, 11.87, 5.55], [4.73, 7.13, 13.47], [13.34, 13.23, 10.91], [0.51, 9.77, 7.4], [7.53, 9.62, 11.97], [6.13, 5.54, 2.59], [3.71, 11.77, 4.87], [0.96, 5.76, 3.5], [10.16, 0.35, 8.27], [7.45, 12.62, 9.97], [3.56, 2.45, 1.83], [5.59, 8.38, 5.02], [11.26, 9.77, 9.07], [12.1, 4.57, 0.41], [12.25, 6.67, 6.56], [0.01, 8.75, 1.19], [1.82, 13.9, 14.01]], "Se": [[11.15, 0.43, 10.7], [10.19, 3.73, 7.77], [3.48, 10.11, 14.13], [8.52, 0.98, 14.03], [3.07, 0.15, 8.56], [3.06, 3.61, 4.92], [5.47, 12.37, 7.12], [5.36, 0.46, 1.94], [6.31, 3.54, 4.18], [11.02, 10.18, 1.56], [3.15, 1.92, 13.45], [7.8, 0.28, 5.21], [9.41, 11.96, 8.28], [2.05, 6.54, 10.52], [6.47, 3.32, 11.58], [12.45, 4.33, 7.74], [13.91, 1.75, 9.47], [13.29, 8.19, 12.93], [11.39, 2.32, 1.51], [10.44, 7.13, 11.01], [6.18, 0.74, 13.87], [0.54, 3.94, 0.82], [6.82, 9.25, 7.88], [2.12, 11.58, 2.88], [5.94, 11.2, 3.54], [10.93, 13.14, 4.44], [3.78, 5.27, 11.62], [8.59, 12.11, 12.19], [1.96, 2.21, 8.6], [9.76, 8.51, 12.8], [11.88, 1.14, 5.09], [13.61, 0.5, 13.17], [8.29, 6.6, 3.0], [4.79, 8.63, 8.77], [11.21, 12.52, 1.05], [9.98, 9.09, 6.83], [13.32, 10.09, 4.38]]}}, "density": {"method": "The volume that VASP's r²SCAN+rVV10 gave after the learned potential's quench.", "known_error": "It was about 4% under the measured density in 32 chalcogenide glasses and films.", "g_per_cm3": 4.27}, "thermal_conductivity": {"method": "Calculated by the harmonic theory of Allen and Feldman, in r²SCAN+rVV10 without spin, by our plane-wave PAW DFT code. That relaxed the cell's atoms again at its volume, to 0.003 eV/Å, and found its force constants by perturbation theory, at 300 eV and Γ. They were interpolated to 4×4×4 wavevectors. The long-ranged forces of the Born charges are left out in this cell, where the filled and empty levels at that k-point, which may be a defect's, lie within 0.5 eV, and the levels there are smeared by 0.05 eV. A mode's diffusivity sums its couplings to the others by the heat flux, and we gave that sum's delta function a Gaussian's standard deviation of 0.41 meV, which is four spacings of the lower half of the modes. The modes have Bose–Einstein statistics, and the structure is frozen at every temperature. Anharmonicity, the long free paths of sound waves, any electrons' heat and a film's interfaces are left out.", "known_error": "It usually reads low, and it failed its check on changes. For about 35 chalcogenide glasses and films at room temperature, it gave a median of about 0.75 of the measured value, and 0.6 to 1.15 for eight in ten. Most bulk selenides read about 0.7, as did Ge₂Sb₂Te₅, the best-measured film, while one laboratory's films and two Te-rich glasses mostly read high. It followed the changes among bulk Ge–Ga–Se glasses, but among like tellurides it did worse than assuming none. Other temperatures are unchecked, and many such glasses soften or crystallise below 600 K.", "at_300_k_w_per_m_k": 0.151, "along_x_y_and_z_at_300_k_w_per_m_k": [0.168, 0.156, 0.131], "by_temperature_w_per_m_k": {"100 K": 0.137, "150 K": 0.145, "200 K": 0.149, "250 K": 0.15, "300 K": 0.151, "400 K": 0.152, "500 K": 0.153, "600 K": 0.153}}, "run_times": ["r²SCAN+rVV10 relaxation, perturbation theory and Allen–Feldman sums in our DFT code (100 atoms): 956 s on 16 vCPUs (AMD EPYC)."]}